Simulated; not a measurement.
{"title": "Selective deposition: binding and first reactions of C₆H₆ [benzene] on amorphous SiO₂ with 4.1 OH per nm²", "series": [{"series": "Selective deposition: C₆H₆ [benzene] on each surface", "what_changes": "the surface"}, {"series": "Selective deposition: each inhibitor on amorphous SiO₂ with 4.1 OH per nm²", "what_changes": "the inhibitor"}], "method": {"slab": "The slab was cut from a glass that the learned potential PET-MAD-S 1.6 quenched from the melt, and that r²SCAN+rVV10 relaxed to zero stress. Its lower part is held, and the cut bonds there are capped with H or OH. That potential chose which silanols to condense, and annealed the top, and r²SCAN+rVV10 then chose among several forms. For this record DFT relaxed all but the 34 held atoms of the slab's 101 (Si₂₉H₁₂O₆₀), in a periodic cell of 12.05 by 12.04 Å at 91° (1.45 nm²) that is 30 Å high.", "dft": "Plane-wave PAW DFT, with a cutoff of 540 eV (around which the plane waves fade out), the Γ point alone, Gaussian smearing of 0.01 eV and a dipole correction. Each gas is one molecule in a box, at the same cutoff. Structures were converged on r²SCAN+rVV10's own forces, to 0.03 eV/Å unless a doubt says otherwise, by our optimiser, in which a learned potential only chooses the next point. Each energy is then a single point with a search for lower electronic states, magnetic ones included. The values in HSE06-D3(BJ), optB88-vdW, rev-vdW-DF2 and ωB97M-V are such single points on r²SCAN+rVV10's structures, and not those methods' own minima or saddles.", "search_for_poses": "Poses of the whole molecule were proposed by the learned potential PET-MAD-S 1.6.0 and another learned potential, from 240 starts and by brief heating. DFT relaxed 6 of the lowest. The bound state is the lowest that stayed whole, of those and of the reactions' own starts, and a lower one may exist.", "search_for_reactions": "None of the sorts of reaction that we search suits this molecule and face, so only its binding was calculated. That doesn't show that it can't react.", "states": "All of these are r²SCAN+rVV10's, unless a key names another method. An atom's number is its place in the cell, and a bonded neighbour is any atom within about 1.3 times the sum of the covalent radii, which at a saddle can be a mere contact. An imaginary wavenumber is from DFT's curvature along a direction that the optimiser's model gave, so its size is a lower limit. A slab's gap and edges are those of the whole thin slab at its k-points, surface states and underside included, so they aren't the material's own. Where a molecule has no bound empty level, its LUMO is a state of its box. The dipole is the whole cell's, and is positive where its positive end is on top. Positions are those of the molecule and the atoms that hold it, with the vacuum along +z."}, "known_errors": ["This method's transition states missed our check against measurements: r²SCAN+rVV10 put 18 of 19, mostly of small molecules on silicon and metals, lower against the gas than experiments do, and was off by 0.38 eV on average (76% of their mean size, or 3.7 decades in a rate at 250 °C), and rev-vdW-DF2 by 0.30 eV (59%). A second check judged r²SCAN+rVV10's mean errors by pass marks that we fixed beforehand. Its measurements are mostly of small molecules, and its desorptions mostly of weakly bound ones, near 200 K. The 55 free-energy barriers to desorption from metals were 22% off, mostly too high, which passes, but is no better than guessing one value for all (rev-vdW-DF2 was 30% off, mostly too low, and misses). Without Au and Ag r²SCAN+rVV10's error is 32%, which would miss. The 31 on bare oxides and graphite were 18% off, which passes (rev-vdW-DF2 was 29% off, and misses). The 20 prefactors of desorption were 1.5 decades off, mostly too high, which only just passes, but is no better than guessing one value for all. The 16 free-energy barriers to a first reaction on metals were 26% off, mostly too low, which misses (rev-vdW-DF2 was 26% off, mostly too low, and misses). The 14 free-energy barriers to a layer's decomposition on metals were 51% off, mostly too high, which misses, and is no better than guessing one value for all (rev-vdW-DF2 was 50% off, and misses). The worst was four times too high, in a perfect layer that left its fragments no free site, and 3 more layers gave no value. The 10 chances that a precursor reacts at a collision were 4.2 decades off, too high in 8, which misses, and is no better than guessing one value for all (rev-vdW-DF2 was 4.0 decades off, too high in 8, and misses). About half of those references are our estimates from the dose that saturates a face, whereas the calculation is for its best site. The 12 chances that H₂ or CH₄ reacts at a collision with a metal were 1.6 decades off, too high in 12, which passes (rev-vdW-DF2 was 1.0 decades off, too high in 10, and passes). The 43 full layers' densities were 27% off, which misses. On metals the outcome was right for 42 of 43 molecules that react on heating, and 18 of 27 that leave whole, which misses. Another 5 of its slowest cases hadn't ended. No rate was checked for a precursor of Mo, Ru or Hf, on a native oxide, or for any precursor on a layer.", "In r²SCAN+rVV10, 39 bound states moved by 0.02 eV on average (1% of the binding), and by 0.2 eV at most. The tops of 34 fastest reactions moved by 0.11 eV (11% of the barrier): four were lower by 0.1 to 0.5 eV, and three were higher, the worst by 0.8 and 1.2 eV. Once a slower reaction's top fell by 0.5 eV, which made it the fastest. Both searches share their potentials and their rules for sites, so they can miss the same path.", "Outside the rates, energies are electronic ones, extrapolated to no smearing, with no zero-point, thermal or entropy terms and no spin–orbit coupling. They hold for this slab and coverage, and the slab's size wasn't varied for this case.", "The face is one ideal slab, without steps, defects or impurities other than any that its description names, and it carries one such molecule in each cell.", "These are calculated steps on ideal slabs, and no forecast of whether or where a film grows, even where the methods agree. A rule that we built on such steps called 22 of 50 published cases of selective deposition rightly (44%), where always saying “no selectivity” gets 25.", "The SiO₂ slab isn't in its lowest form. The values here count from the slab as it was prepared, unless they say otherwise."], "doubts": ["This is one patch of 1.5 nm² of one glass, whose sites differ from each other and from other patches'. It has strained small rings, and hollows about 5 Å deep."], "binding": {"value": {"quantity": "adsorption energy, which is negative where it binds. With its sign turned it's the barrier to desorption, if none lies in the way of adsorption", "eV": {"r²SCAN+rVV10": -0.66, "HSE06-D3(BJ)": -0.78, "optB88-vdW": -0.84, "rev-vdW-DF2": -0.61, "ωB97M-V": -0.7}, "agreement": "The slab's 5 methods with dispersion agree on the sign, and span 0.23 eV, or 35% of r²SCAN+rVV10's value."}, "relaxed_poses_above_the_lowest_in_r²SCAN+rVV10_eV": "0.00, 0.00, 0.00, 0.00, 0.00, 0.03. These are the relaxations' own energies, before any search for a lower magnetic state.", "held_by": "no bond or hydrogen bond, going by distances", "shortest_distances_Å": {"its C to the face's H": 2.33}, "states": {"the surface alone": {"bonded_neighbours_Å": {"H101": "O100 0.96"}, "bader_charges_e": {"H101": 0.62}, "gap_eV": {"r²SCAN+rVV10": 6.22, "HSE06-D3(BJ)": 7.34}, "band_edges_from_the_vacuum_eV": {"r²SCAN+rVV10": {"highest_filled": -8.15, "lowest_empty": -1.93}, "HSE06-D3(BJ)": {"highest_filled": -9.09, "lowest_empty": -1.75}}, "dipole_e_Å": -0.49}, "the free molecule": {"bonded_neighbours_Å": {"C102": "H108 1.08, C103 1.39, C107 1.39", "C106": "H112 1.08, C107 1.39, C105 1.39", "H112": "C106 1.08"}, "bader_charges_e": {"C102": -0.01, "C106": -0.01, "H112": 0.01}, "homo_lumo_gap_eV": {"r²SCAN+rVV10": 5.53, "HSE06-D3(BJ)": 6.27}}, "the bound molecule": {"bonded_neighbours_Å": {"H101": "O100 0.97", "C102": "H108 1.08, C103 1.39, C107 1.39", "C106": "H112 1.09, C105 1.39, C107 1.39", "H112": "C106 1.09"}, "bader_charges_e": {"H101": 0.62, "C102": -0.01, "C106": -0.06, "H112": 0.01, "sum over the atoms from the gas": 0.04}, "gap_eV": {"r²SCAN+rVV10": 4.81, "HSE06-D3(BJ)": 5.43}, "dipole_e_Å": -0.5}}, "vibrations": {"method": "r²SCAN+rVV10, harmonic, with imaginary wavenumbers written as negative", "moving_atoms": "C6H6", "zero_point_energy_less_the_reactants_eV": 0.02, "wavenumbers_per_cm": [3182, 3175, 3165, 3156, 3151, 3128, 1625, 1624, 1507, 1505, 1376, 1363, 1196, 1192, 1169, 1063, 1057, 1029, 1021, 1011, 996, 992, 879, 870, 730, 698, 620, 618, 417, 413, 96, 80, 70, 48, 37, 27]}, "positions_Å": "O100 11.14 5.29 15.79; H101 11.92 4.72 15.84; C102 15.56 5.20 15.80; C103 16.19 4.29 14.97; C104 15.67 3.01 14.81; C105 14.51 2.64 15.48; C106 13.88 3.55 16.32; C107 14.40 4.84 16.48; H108 15.97 6.20 15.92; H109 17.10 4.57 14.44; H110 16.17 2.29 14.17; H111 14.10 1.65 15.36; H112 13.00 3.24 16.88; H113 13.92 5.54 17.15"}, "rates": {"about": "Rates are by transition-state theory, from each named method's energies on r²SCAN+rVV10's structures, with a value for each temperature. The spread is the range of the methods' logarithms. rev-vdW-DF2 and optB88-vdW are close kin, so their agreement shows little. Gases are ideal, with their translation, rigid rotation, symmetry number and spin. Calculated vibrations are r²SCAN+rVV10's harmonic ones, of the whole molecule and of the surface's light atoms that it engages. A small imaginary one counts as real, and any under 50 cm⁻¹ is raised to that. Every site is taken to cover 0.2 nm², to match the calculated one, to ignore its neighbours and to trap each molecule that strikes it while it's empty. Desorption follows from that by detailed balance. “At once” marks a constant over kT/h, about 10¹³ s⁻¹, where this theory fails and no spread is given. Tunnelling, other conformers and a weakly bound molecule's free gliding are left out, so the spread isn't the whole error. These are single steps on an ideal face, and not rates of growth.", "celsius": [150, 250, 350, 450], "gas_pressure_Pa": 10, "log10_collisions_with_a_site_per_second": [4.5, 4.4, 4.4, 4.3], "the_whole_molecule": {"vibrations": "calculated", "entropy_of_adsorption_J_per_mol_K_at_250_C_and_1_bar": -132, "desorption": {"log10_prefactor_per_second_at_250_C": 15.1, "arrhenius_activation_energy_eV_at_250_C": {"r²SCAN+rVV10": 0.55, "rev-vdW-DF2": 0.51, "optB88-vdW": 0.73, "HSE06-D3(BJ)": 0.67, "ωB97M-V": 0.59}, "log10_rate_constant_per_second": {"r²SCAN+rVV10": [8.5, 9.8, 10.6, 11.2], "rev-vdW-DF2": [9.0, 10.2, 11.0, 11.5], "optB88-vdW": [6.3, 8.0, 9.1, 9.9], "HSE06-D3(BJ)": [7.1, 8.6, 9.7, 10.4], "ωB97M-V": [8.0, 9.4, 10.3, 10.9], "spread": [2.7, 2.2, 1.9, 1.6]}}, "log10_share_of_sites_taken_if_it_did_not_react": {"r²SCAN+rVV10": [-4.0, -5.4, -6.2, -6.9], "rev-vdW-DF2": [-4.6, -5.8, -6.6, -7.2], "optB88-vdW": [-1.9, -3.6, -4.8, -5.6], "HSE06-D3(BJ)": [-2.6, -4.2, -5.3, -6.0], "ωB97M-V": [-3.5, -5.0, -5.9, -6.6], "spread": [2.7, 2.2, 1.8, 1.6]}}}, "run_times": ["placing of the adsorbate's starts, by geometry alone: 3 s on 4 vCPUs (Intel Xeon).", "relaxations with a learned potential, and not DFT, 2 runs (113 atoms): 1 to 61 s each on one shared H100.", "anneals by molecular dynamics, and relaxations with a learned potential, and not DFT (113 atoms): 34 s on one shared H100.", "search for poses with the learned potential PET-MAD-S 1.6.0 and D3 (113 atoms): 1,521 s on 16 vCPUs (AMD EPYC).", "r²SCAN+rVV10 relaxation, with the learned potential PET-MAD choosing the steps, 8 runs (101 to 113 atoms): 36 to 99 s each on 16 vCPUs (AMD EPYC).", "r²SCAN+rVV10 single point, with a search for lower electronic states, 3 runs (101 to 113 atoms): 43 to 88 s each on 16 vCPUs (AMD EPYC).", "r²SCAN+rVV10 relaxation of a molecule in the DFT code, with the learned potential PET-MAD choosing the steps (12 atoms): 25 s on 8 vCPUs (AMD EPYC).", "r²SCAN+rVV10 single point of a molecule in the DFT code, with a search for lower electronic states (12 atoms): 31 s on 8 vCPUs (AMD EPYC).", "r²SCAN+rVV10 force constants by finite differences in the DFT code (113 atoms): 1,148 s on 16 vCPUs (Intel Xeon).", "r²SCAN+rVV10 force constants by finite differences in the DFT code (12 atoms): 236 s on 8 vCPUs (AMD EPYC).", "rev-vdW-DF2 single point, with a search for lower electronic states, 2 runs (101 to 113 atoms): 30 to 49 s each on 16 vCPUs (AMD EPYC).", "optB88-vdW single point, with a search for lower electronic states, 2 runs (101 to 113 atoms): 28 to 48 s each on 16 vCPUs (AMD EPYC).", "HSE06-D3(BJ) single point, with a search for lower electronic states, 2 runs (101 to 113 atoms): 16 to 18 s each on one H200.", "ωB97M-V single point, with a search for lower electronic states, 2 runs (101 to 113 atoms): 27 to 32 s each on one H200.", "rev-vdW-DF2 single point of a molecule in the DFT code, with a search for lower electronic states (12 atoms): 19 s on 8 vCPUs (AMD EPYC).", "optB88-vdW single point of a molecule in the DFT code, with a search for lower electronic states (12 atoms): 17 s on 8 vCPUs (AMD EPYC).", "HSE06-D3(BJ) single point of a molecule in the DFT code, with a search for lower electronic states (12 atoms): 25 s on 8 vCPUs (AMD EPYC).", "ωB97M-V single point of a molecule in the DFT code, with a search for lower electronic states (12 atoms): 53 s on 8 vCPUs (AMD EPYC)."]}